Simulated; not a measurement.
{"fragment": "Mo(C6H6)(NH2)", "formula": "MoC6H8N", "abbreviations": {"C6H6": "benzene, C6H6"}, "face": "β-Mo₂N(001)", "about": "Part of a network of reactions for the thermal atomic layer deposition of Mo2N on itself. The slab was cut from the crystal at rev-vdW-DF2's lattice (a = 4.244, c = 7.987 Å), and is 10.3 Å thick, with its lowest 67% of atoms held and Mo and N outermost. In rev-vdW-DF2 it had the lowest surface energy of 12 endings with the film's own formula, of 8 low-index faces that aren't polar, each in its smallest cell. In rev-vdW-DF2's tests of this slab with Cl, CO and an adatom, a finer k-mesh than the energies' moved an energy of adsorption by up to 0.03 eV (1.3%), a wider cell (where the site was the same) by 0.01 eV (0.4%), and more held layers by 0.01 eV (0.6%), where the percentages are of those energies' mean size. In rev-vdW-DF2 3.5% of the bulk crystal's phonon modes are imaginary, down to 125i cm⁻¹, so it may distort, though this slab didn't. By that functional's static energies this ending would take up more N wherever the film is stable, so a lone fragment here binds to a face that would probably be partly covered. Vibrations are taken on a rigid slab, so by the reduced mass the stretch of a bond to one of its N, other than H's, can be a quarter or more too low. The film is taken to be this form of the crystal, though it may grow in another, or be amorphous.", "method": "Plane-wave PAW DFT. rev-vdW-DF2 made the structures and vibrations, from starts that learned potentials proposed, and r²SCAN+rVV10, optB88-vdW and RPBE are single points on those structures. optB88-vdW is close kin to rev-vdW-DF2, so their agreement shows little, and RPBE has no dispersion, so it binds large fragments too weakly. A star marks what is adsorbed. Each fragment is alone in its cell on a clean face, where a film that grows is crowded and rough. Energies are electronic, with no zero-point energy unless they say so. The slab is Mo72N36, with its lowest 72 atoms held, in a cell of 1.08 nm² by 27.5 Å, with a dipole correction. Its k-mesh is 2×2 shifted for structures and 3×3 shifted for energies, which are extrapolated from a Gaussian smearing of 0.2 eV. Each energy had a search for lower electronic states. rev-vdW-DF2's also tested for a magnet, and the other methods have spin only where it found one. Free molecules and solids were relaxed in rev-vdW-DF2 too, in cells and meshes of their own, and each method has one cutoff for them and the slab. Atoms count as bonded within 1.22 times the sum of their covalent radii plus 0.1 Å, and hollows of different stacking aren't told apart. Wavenumbers are with the slab held still, so by the reduced mass the stretch of a bond to one of its atoms is too low, by up to about half where that atom is much the lighter.", "search": "The learned potential PET-MAD relaxed 112 starts, which were made by docking it at random sites. It then tried 96 changes to the lowest. Another learned potential relaxed 144 more starts. DFT relaxed 2 of the proposed structures.", "known_errors": ["Against 9 binding energies of H, O and small molecules on Ru, Rh and Ir, derived from measurements, the mean absolute error was 0.33 eV (29% of the mean size) in rev-vdW-DF2, 0.49 (43%) in r²SCAN+rVV10, 0.33 (29%) in optB88-vdW and 0.29 (25%) in RPBE. In rev-vdW-DF2, all of them were too strong. RPBE's error is mostly that of NH₃ and two alkanes, which it binds too weakly or not at all. In rev-vdW-DF2, 7 differences between them of over 0.2 eV (0.61 on average) were 25% off, and 100% had the right sign. So rev-vdW-DF2 missed our pass mark (0.2 eV and 25%, with differences under 50% off and 85% right in sign). Trends between faces are barely tested. No measured case had a halogen, a precursor or a large ligand, or was on Mo or a compound.", "In all 26 whole reactions that were checked against tabulated enthalpies (of metal halides, carbonyls and RuO₄), all four methods put the way from the gaseous precursor to the film too far uphill, by a mean 1.6 to 1.9 eV a molecule (47% to 57% of the mean size). Their spread doesn't show this error, and how it's shared among the steps is unknown.", "A random 75 early fragments were searched again, about three times as hard and from another seed. In rev-vdW-DF2 that found a state over 0.1 eV lower (3% of a mean formation energy) in 6 of them, by at most 0.8 eV. The larger ones among them had had about 50 to 65 starts on PET-MAD, where later ones have 112."], "first_starts_that_became_something_else_on_PET-MAD": {"Mo(cyclo[CCHCHCHCHCH])(NH2)* + H*": 3, "Mo(cyclo[CH(NH2)CHCHCHCHCH])*": 1, "MoH(cyclo[CCHCHCHCHCH])(NH2)*": 1}, "formation_energy_eV": {"reaction": "Mo(solid) + 6 CH4(g) + NH3(g) → Mo(C6H6)(NH2)* + 9.5 H2(g)", "rev-vdW-DF2": 4.62, "r²SCAN+rVV10": 5.34, "optB88-vdW": 4.56, "RPBE": 7.08, "range": "2.52 eV, 47% of their mean size (0.78 eV without RPBE)", "signs": "agree"}, "in_rev-vdW-DF2": {"bonded": "Mo to 4 Mo; C to 1 Mo; N to 1 Mo", "bonds_to_the_slab_Å": {"Mo1–Mo(s)": [2.77, 2.82, 2.82, 2.99], "C6–Mo(s)": [2.61], "N14–Mo(s)": [2.11]}, "own_bonds_Å": {"Mo1–C2": 2.31, "Mo1–C4": 2.26, "C2–C4": 1.43, "Mo1–C6": 2.28, "C4–C6": 1.44, "Mo1–C8": 2.26, "C6–C8": 1.43, "Mo1–C10": 2.32, "C8–C10": 1.43, "Mo1–C12": 2.35, "C2–C12": 1.41, "C10–C12": 1.41, "Mo1–N14": 2.12}, "bader_charge_e": -0.23, "bader_charges_e": {"Mo1": 0.8, "C2": -0.12, "C4": -0.13, "C6": -0.23, "C8": -0.13, "C10": -0.12, "C12": -0.09, "N14": -1.15}, "work_function_eV": {"clean": 4.15, "with_it": 3.56}, "d_band_centre_of_the_bonded_atoms_when_clean_eV": -0.3, "largest_move_of_a_slab_atom_Å": 0.1, "wavenumbers_cm-1": "62 80 89 125 136 142 175 310 323 330 398 412 447 516 572 583 585 626 712 717 755 787 796 847 853 902 942 964 986 992 1076 1113 1126 1287 1369 1385 1396 1445 1459 1483 2802 3085 3098 3099 3106 3109 3328 3402", "structure_Å": "Mo1 0.00 0.00 1.69; C2 0.56 -1.18 3.60; H3 1.56 -1.51 3.89; C4 -0.23 -1.99 2.73; H5 0.12 -2.97 2.42; C6 -1.54 -1.55 2.34; H7 -2.25 -2.26 1.85; C8 -1.99 -0.25 2.73; H9 -2.98 0.10 2.41; C10 -1.19 0.55 3.60; H11 -1.54 1.55 3.89; C12 0.06 0.07 4.04; H13 0.70 0.72 4.64; N14 1.50 1.49 1.82; H15 1.23 2.40 2.21; H16 2.40 1.22 2.22; Mo(s) -1.60 -1.59 -0.27; Mo(s) 1.38 1.37 -0.28; Mo(s) -1.57 1.35 -0.22; Mo(s) 1.35 -1.58 -0.22"}, "run_times": ["a search for a fragment's poses with the learned potential PET-MAD (124 atoms): 853 s on 16 vCPUs (AMD EPYC).", "relaxations with a learned potential, and not DFT (124 atoms): 29 s on one shared H100.", "rev-vdW-DF2 relaxation of a slab, 3 runs (108 to 124 atoms): 56 to 341 s each on 16 vCPUs (AMD EPYC, Intel Xeon).", "rev-vdW-DF2 single point on a slab, with a search for lower electronic states, 3 runs (108 to 124 atoms): 31 to 1,487 s each on 16 vCPUs (AMD EPYC, Intel Xeon).", "r²SCAN+rVV10 single point on a slab, with a search for lower electronic states, 2 runs (108 to 124 atoms): 227 to 401 s each on 16 vCPUs (AMD EPYC, Intel Xeon).", "optB88-vdW single point on a slab, with a search for lower electronic states, 2 runs (108 to 124 atoms): 95 to 139 s each on 16 vCPUs (AMD EPYC, Intel Xeon).", "RPBE single point on a slab, with a search for lower electronic states, 2 runs (108 to 124 atoms): 122 to 365 s each on 16 vCPUs (Intel Xeon).", "rev-vdW-DF2 force constants of an adsorbate by finite differences in the DFT code, 3 runs (124 atoms): 773 to 1,713 s each on 16 vCPUs (AMD EPYC, Intel Xeon)."]}